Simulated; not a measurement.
{"formula": "BaEuAg2Se2F2", "space_group": "P4mm", "property": "relaxed structure and formation energy", "method": {"name": "r²SCAN", "program": "dft", "known_error": "On compounds other than oxides and halides in our tests, it missed measured formation enthalpies by 0.06 eV per atom and volumes by 1.6% on average. Its competing phases and elements may have used any of our builds. Put on one zero, their energies agreed within 0.13 meV per atom in nine of ten, but about one magnetic run in fifty ended in another state."}, "notes": ["A learned potential took the relaxation's first steps, and DFT finished it. No distortion of lower symmetry was looked for, except any that an order of spins or orbitals brings, so the crystal may be unstable against one.", "The hull is built from a list of measured and predicted phases of these elements, in the same method. Most of those were relaxed by a learned potential and then loosely by DFT, which in a few left the potential's cell as it was.", "In our tests the cohesive energies of 22 transition metals missed by 0.4 eV per atom on average, and a compound carries its elements' errors in proportion.", "A label such as Se1 counts that element's sites, in the structure's order.", "Our list of phases has no other structure of this formula, so none was compared.", "r²SCAN can make the volume of a compound of divalent Eu 5% too small.", "r²SCAN can choose the wrong magnetic order in a metal."], "caution": "Some of these results are doubtful; see the notes after them.", "structure": {"cell": {"a": 4.233, "c": 9.423}, "sites": [["Ag", "2c", 0.5, 0, 0], ["Ba", "1a", 0, 0, 0.3541], ["Eu", "1b", 0.5, 0.5, 0.6656], ["Se", "1a", 0, 0, 0.8103], ["Se", "1b", 0.5, 0.5, 0.1925], ["F", "2c", 0.5, 0, 0.5225]], "relaxed_in": "r²SCAN", "before_relaxation": {"source": "a calculated one from the Open Quantum Materials Database", "space_group": "P4mm", "cell": {"a": 4.22, "c": 9.19}, "sites": [["Ag", "2c", 0.5, 0, 0], ["Ba", "1a", 0, 0, 0.3556], ["Eu", "1b", 0.5, 0.5, 0.661], ["Se", "1a", 0, 0, 0.8129], ["Se", "1b", 0.5, 0.5, 0.2011], ["F", "2c", 0.5, 0, 0.535]]}}, "values": {"formation_energy_eV_per_atom": -2.232, "energy_above_hull_meV_per_atom": 20, "cohesive_energy_eV_per_atom": 4.33, "band_gap_eV": 0.0, "states_at_fermi_level_per_eV_per_atom": 0.15, "unenhanced_sommerfeld_coefficient_mJ_per_K2_per_mol_of_atoms": 0.35, "density_g_per_cm3": 6.89, "volume_Å3_per_atom": 21.11, "magnetic_order": "ferromagnetic", "kind_of_order_is_decided_in_this_method": false, "net_moment_μB_per_formula_unit": 7.0, "dimensions_of_bonding": 3, "is_polar": true, "nearest_neighbours_Å": {"Eu–F": 2.51, "Ba–F": 2.65, "Ag–Se": 2.77}, "neighbours": {"Ag": "4 Se (2 at 2.77 and 2 at 2.79 Å) and 4 Ag at 2.99 Å [AgSe₄ tetrahedron, angles 99 to 115°]", "Ba": "4 F at 2.65 Å and 4 Se at 3.36 Å [BaF₄Se₄ square antiprism]", "Eu": "4 F at 2.51 Å and 4 Se at 3.29 Å", "Se1": "4 Ag at 2.77 Å and 4 Eu at 3.29 Å", "Se2": "4 Ag at 2.79 Å and 4 Ba at 3.36 Å", "F": "2 Eu at 2.51 Å and 2 Ba at 2.65 Å"}, "shortest_distances_of_other_pairs_Å": {"Ag–Eu": 3.8, "Ag–Ba": 3.95}, "lowest_mixture_of_other_formulas": [{"formula": "Ba2EuAg5Se6", "space_group": "C2/m", "share_of_atoms": 0.337, "formation_energy_eV_per_atom": -1.13, "structure_is_by_analogy": true}, {"formula": "BaAgSeF", "space_group": "P4/nmm", "share_of_atoms": 0.308, "formation_energy_eV_per_atom": -2.28, "structure_is_from": "the Materials Project"}, {"formula": "Eu5F12", "space_group": "I4/m", "share_of_atoms": 0.245, "formation_energy_eV_per_atom": -4.224, "structure_is_from": "our own calculations"}, {"formula": "EuSe", "space_group": "Fm-3m", "share_of_atoms": 0.058, "formation_energy_eV_per_atom": -2.331, "structure_is_from": "the Materials Project"}, {"formula": "Ag", "share_of_atoms": 0.053}], "energy_above_that_mixture_meV_per_atom": 20}, "notes_on_the_results": {"notes": ["The states at the Fermi level are averaged over about 0.1 eV. Its bands overlap so little that this average may be what gives it most of them, so they and the Sommerfeld coefficient are only rough.", "Through its 4 Se, Ag shares edges with 4 Ag, 2 Ba and 2 Eu, and corners with 4 Ag (Ag–Se–Ag 99 to 100°), 4 Ba and 4 Eu. Through its 4 Se and 4 F, Ba shares faces with 4 Ba, edges with 4 Ag and 4 Eu, and corners with 8 Ag and 4 Ba. Through its 4 Se and 4 F, Eu shares faces with 4 Eu, edges with 4 Ag and 4 Ba, and corners with 8 Ag and 4 Eu.", "The formation energy is relative to fcc Ag, bcc Ba, distorted bcc Eu (antiferromagnetic in r²SCAN), trigonal Se and F₂ molecules.", "The magnetic order is undecided, since the lowest states are too close to rank with confidence.", "It has no gap, as the valence and conduction bands overlap, by at least 0.10 eV. r²SCAN puts europium's filled 4f states too high, which often closes a gap, and then makes its magnetic order unreliable. In that functional the crystal's electrons nearly fill whole bands, so the real one may well be a semiconductor."]}, "run_times": {"relaxation_and_ground_state": ["The learned potential PET-OMat, first guess at the structure, which DFT may not use (8 atoms): 10 s on 4 vCPUs (Intel Xeon).", "r²SCAN single point, 12 runs (spin-polarised): from 18 s (8 atoms, 64 k-points) to 67 s (8 atoms, 576 k-points) on 4 vCPUs (Intel Xeon), summing to 6.7 min.", "r²SCAN single point, 6 runs (16 atoms, spin-polarised): from 9 s (147 k-points, light settings) to 33 s (192 k-points, light settings) on 16 vCPUs, summing to 2.5 min.", "r²SCAN relaxation (8 atoms, 256 k-points, spin-polarised, 6 steps): 13 s on 16 vCPUs (AMD EPYC).", "r²SCAN single point with band energies, 2 runs (8 atoms, 576 k-points, spin-polarised): 66 s (bands at 144 k-points) and 1.7 min (bands at 413 k-points) on 16 vCPUs (Intel Xeon).", "r²SCAN single point with band energies (8 atoms, 576 k-points, bands at 9 k-points, spin-polarised): 90 s on 4 vCPUs (Intel Xeon).", "Together these used 2.0 vCPU-hours."]}}